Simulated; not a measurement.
{"material": "amorphous SiO₂/largely crystalline HfO₂ with an oxide layer of 75% Lu and 25% W", "family": "dipole layers between amorphous silica and largely crystalline hafnia", "design": {"dopant": "W", "codopant": "Lu", "share": 75}, "added_cations_1e14_per_cm2": {"Lu": 5.44, "W": 1.81}, "method": "Learned potentials made this structure. NEP89 quenched the two films, and PET-MAD relaxed them, and then, with every mass set to 25 u, melted the middle of the stack at 5000 K, held it at 3200 K for 4.5 ps, cooled it to 1400 K in 9 ps and then to 100 K, and relaxed it. r²SCAN at 500 eV (PAW, Γ point, dipole correction) then relaxed it for up to 12 steps, towards 0.12 eV/Å. Atoms tagged 0 stayed where the potentials put them, and those tagged 2 moved as one body. The undoped stacks' and crystalline oxides' values were calculated beforehand in the DFT code, with the same PAW files. A threshold shift is the vacuum step of a blank, which is the same stack with a layer of HfO₂, less this stack's.", "check_against_measurements": "This method missed its check: for six elements, differences between mean shifts were 0.32 V off, where 0.25 was allowed and predicting no change gives 0.44. That supports a large change's direction, and not its size. The other quantities are unchecked. No measured shift was compared for Lu. No measured shift was compared for W.", "limits": "There is no silicon channel, gate metal or fixed charge, and the layer was put at the interface by hand. The potentials have no explicit long-range electrostatics. PET-MAD's energies favour large dipoles more than r²SCAN's do, so it probably exaggerates differences between layers. The slab's free faces can set its gap. The melt's height is fixed by an assumed volume for each oxide, which the added thickness mostly repeats.", "note": "This is one small glass. Its step scatters from glass to glass by 0.6 to 1.2 V, depending on the layer, so only the mean of many is a prediction. A state's shares are as the DFT code divides it among the atoms, and another division would give other shares.", "zero_of_the_shifts": "The blank only adds HfO₂ to HfO₂, which should shift nothing, yet its vacuum step lies 0.26 ± 0.05 V from that of the stack with no layer, for an unknown cause. So the zero of these shifts is unsure by about that much, and those from the blank were mostly more negative than the measured ones. This layer's mean shift is negative from the blank and positive from the stack with no layer, so the calculation doesn't show which way it moves a threshold.", "threshold_shift_of_all_cells_V": {"mean": -0.104, "standard_error": 0.07, "cells": 127, "mean_from_the_stack_with_no_layer": 0.164}, "r2SCAN": {"vacuum_step_hafnia_less_silica_eV": -0.972, "slab_gap_eV": 2.852, "highest_filled_state_shares": {"O": 0.95, "Si": 0.0, "Hf": 0.04, "W": 0.0, "Lu": 0.0}, "lowest_empty_state_shares": {"O": 0.38, "Si": 0.01, "Hf": 0.03, "W": 0.56, "Lu": 0.02}, "threshold_shift_V": -0.035, "largest_force_left_eV_per_angstrom": 0.112, "dopants": {"Lu": {"effective_coordination_number": 5.27, "oxygen_bond_angstrom": 2.217, "share_of_its_oxygens_on_Si": 0.32, "share_of_its_oxygens_on_Hf": 0.61}, "W": {"effective_coordination_number": 4.76, "oxygen_bond_angstrom": 1.845, "share_of_its_oxygens_on_Si": 0.2, "share_of_its_oxygens_on_Hf": 0.5}}, "Si_O_Si_bridges": 41, "oxygens_on_one_Si": 14, "O_O_bonds": 0}, "structure_from_the_learned_potentials": {"cell_angstrom": [10.5, 10.5, 29.0], "elements": "O Si O Si O O O O O O Si O Si O O O O Si O Si O O O Si O O Si O O O O Si Si Si O O Si O Si O O O O O O O Si Si Si O Si O Si Si O Si O O O O Si O Si Si O O O O O O Si O O Hf O O Hf Hf Hf Hf O Hf O O Hf O Hf Hf Hf Hf O Hf O O O Hf O O Hf Hf O O O O O O O O O O O Hf Hf O O O O O Hf O Hf Hf O Hf Hf O O O Hf O O O O O O O Hf O O O O O O O W Lu W O O O O O O Lu O O O O Lu O O O O Lu Lu O Lu", "tags": "01110011101001001010010001100110000011100011000111010000011110111111101121121222211212222111122112211222212212121121222121121112222112111112121111111111111111111111111", "positions_angstrom": [[3.092, 1.121, 7.528], [0.888, 9.234, 10.183], [5.49, 6.072, 9.516], [6.023, 7.449, 10.275], [2.183, 6.984, 5.737], [3.866, 6.94, 7.778], [1.651, 1.999, 9.713], [10.173, 8.36, 9.535], [9.083, 8.649, 15.461], [9.058, 6.115, 8.446], [4.887, 1.272, 12.835], [5.565, 9.463, 7.37], [1.804, 0.98, 8.494], [7.058, 6.764, 11.387], [3.583, 2.873, 5.714], [0.832, 9.074, 6.376], [7.444, 4.063, 10.253], [8.568, 6.41, 6.936], [1.849, 9.997, 9.147], [7.041, 9.083, 7.932], [3.903, 4.361, 8.011], [0.178, 6.064, 10.628], [1.005, 6.893, 8.049], [4.42, 4.039, 6.497], [9.868, 6.897, 6.047], [8.205, 1.616, 10.426], [7.666, 1.458, 11.949], [9.535, 0.22, 5.368], [8.294, 2.97, 7.997], [2.059, 3.546, 11.6], [0.379, 9.996, 13.755], [8.001, 0.454, 5.9], [0.483, 0.132, 6.102], [3.167, 1.306, 5.923], [6.786, 10.088, 5.162], [8.024, 4.979, 6.313], [3.028, 2.838, 12.67], [4.78, 8.085, 11.042], [10.408, 9.67, 15.306], [7.524, 7.674, 7.178], [7.779, 2.079, 5.722], [0.487, 0.898, 7.549], [6.862, 8.6, 9.473], [2.534, 7.166, 17.875], [7.997, 10.326, 7.43], [5.934, 3.531, 6.704], [3.774, 6.914, 6.133], [8.499, 3.043, 9.629], [0.803, 2.713, 10.905], [3.29, 1.223, 12.405], [7.532, 3.424, 6.646], [4.719, 3.071, 12.652], [3.947, 5.738, 8.884], [5.308, 9.598, 5.773], [4.627, 8.132, 5.422], [0.841, 7.464, 6.525], [4.285, 0.281, 5.356], [8.618, 0.416, 12.785], [7.763, 3.085, 18.143], [0.034, 10.211, 11.109], [10.244, 0.345, 12.529], [4.343, 5.45, 5.669], [10.345, 6.78, 9.211], [7.844, 6.893, 12.821], [3.737, 8.176, 15.309], [4.57, 6.677, 13.344], [10.054, 3.365, 10.102], [3.058, 5.797, 10.212], [6.11, 0.96, 11.826], [1.712, 0.873, 5.291], [0.148, 6.098, 12.295], [7.655, 2.821, 12.871], [3.52, 3.217, 21.831], [6.289, 8.422, 18.587], [10.207, 4.682, 12.884], [8.72, 8.464, 23.785], [6.296, 1.649, 18.505], [10.017, 3.213, 23.414], [2.106, 8.465, 22.313], [4.769, 3.213, 23.415], [6.241, 10.213, 22.023], [8.988, 10.255, 19.695], [6.09, 8.787, 16.084], [8.769, 6.712, 21.828], [1.034, 8.55, 18.558], [8.72, 1.466, 23.785], [10.017, 6.712, 23.413], [10.018, 10.212, 23.414], [7.354, 1.463, 22.31], [3.139, 7.098, 11.706], [2.324, 8.436, 20.174], [8.936, 3.323, 19.76], [2.874, 5.0, 20.114], [8.769, 10.212, 21.828], [3.471, 8.466, 23.789], [9.066, 6.642, 19.711], [10.348, 6.981, 17.992], [3.471, 4.97, 23.789], [2.105, 4.966, 22.314], [3.636, 6.824, 19.643], [1.603, 6.505, 12.908], [0.661, 4.963, 23.836], [3.471, 1.466, 23.788], [8.721, 4.965, 23.786], [0.992, 6.715, 22.024], [0.364, 6.227, 15.432], [8.771, 3.213, 21.827], [5.914, 8.462, 23.833], [2.489, 10.113, 18.153], [6.242, 3.213, 22.025], [5.113, 10.143, 18.194], [4.768, 10.212, 23.414], [3.527, 3.14, 19.618], [7.563, 8.489, 20.155], [5.913, 1.463, 23.836], [2.574, 3.217, 14.153], [0.992, 3.213, 22.026], [0.992, 10.215, 22.025], [7.355, 4.963, 22.31], [7.566, 1.389, 20.18], [2.104, 1.464, 22.314], [2.114, 6.96, 15.93], [2.242, 3.234, 17.941], [7.354, 8.464, 22.31], [3.746, 10.235, 19.741], [8.308, 5.064, 16.068], [0.419, 3.296, 15.841], [3.52, 10.214, 21.83], [4.768, 6.712, 23.414], [6.241, 6.713, 22.023], [3.52, 6.716, 21.829], [10.085, 4.908, 19.663], [10.111, 8.432, 20.059], [0.663, 8.464, 23.837], [10.352, 10.085, 18.201], [2.293, 1.472, 20.071], [9.233, 6.79, 16.367], [7.541, 5.049, 20.082], [9.421, 7.196, 12.672], [0.663, 1.462, 23.838], [2.856, 5.036, 16.007], [5.913, 4.962, 23.836], [5.134, 3.463, 18.412], [4.846, 8.494, 20.037], [5.41, 7.427, 14.821], [1.115, 1.281, 18.163], [2.162, 3.33, 16.009], [7.664, 10.151, 18.116], [1.11, 8.848, 16.079], [0.28, 1.877, 12.25], [4.801, 1.485, 19.915], [10.052, 1.651, 19.57], [6.977, 7.888, 13.792], [7.688, 10.404, 15.996], [1.909, 8.419, 11.096], [7.808, 6.956, 18.002], [9.75, 0.56, 15.824], [6.139, 1.277, 16.516], [9.029, 3.944, 14.353], [7.602, 5.399, 13.418], [5.725, 6.034, 15.785], [5.096, 0.515, 14.204], [2.753, 1.562, 16.153], [6.443, 4.417, 11.944], [6.658, 4.982, 17.823], [5.261, 6.569, 18.5], [4.336, 0.015, 16.153]]}, "structure_after_r2SCAN": {"cell_angstrom": [10.5, 10.5, 29.0], "elements": "O Si O Si O O O O O O Si O Si O O O O Si O Si O O O Si O O Si O O O O Si Si Si O O Si O Si O O O O O O O Si Si Si O Si O Si Si O Si O O O O Si O Si Si O O O O O O Si O O Hf O O Hf Hf Hf Hf O Hf O O Hf O Hf Hf Hf Hf O Hf O O O Hf O O Hf Hf O O O O O O O O O O O Hf Hf O O O O O Hf O Hf Hf O Hf Hf O O O Hf O O O O O O O Hf O O O O O O O W Lu W O O O O O O Lu O O O O Lu O O O O Lu Lu O Lu", "tags": "01110011101001001010010001100110000011100011000111010000011110111111101121121222211212222111122112211222212212121121222121121112222112111112121111111111111111111111111", "positions_angstrom": [[3.092, 1.121, 7.528], [0.75, 9.338, 10.136], [5.448, 6.078, 9.55], [5.872, 7.556, 10.211], [2.183, 6.984, 5.737], [3.866, 6.94, 7.778], [1.612, 2.045, 9.657], [10.106, 8.414, 9.43], [8.678, 8.996, 15.198], [9.058, 6.115, 8.446], [4.746, 1.417, 12.632], [5.565, 9.463, 7.37], [1.804, 0.98, 8.494], [6.885, 6.928, 11.333], [3.583, 2.873, 5.714], [0.832, 9.074, 6.376], [7.45, 4.265, 10.174], [8.568, 6.41, 6.936], [1.84, 10.009, 9.156], [7.041, 9.083, 7.932], [3.903, 4.361, 8.011], [0.184, 6.215, 10.662], [1.005, 6.893, 8.049], [4.42, 4.039, 6.497], [9.868, 6.897, 6.047], [8.135, 1.798, 10.352], [7.47, 1.634, 11.808], [9.535, 0.22, 5.368], [8.294, 2.97, 7.997], [1.955, 3.716, 11.42], [0.135, 10.178, 13.525], [8.001, 0.454, 5.9], [0.483, 0.132, 6.102], [3.167, 1.306, 5.923], [6.786, 10.088, 5.162], [8.024, 4.979, 6.313], [2.911, 3.03, 12.509], [4.544, 8.197, 10.809], [9.992, 9.997, 15.034], [7.524, 7.674, 7.178], [7.779, 2.079, 5.722], [0.487, 0.898, 7.549], [6.811, 8.654, 9.465], [2.125, 7.544, 17.449], [7.997, 10.326, 7.43], [5.934, 3.531, 6.704], [3.774, 6.914, 6.133], [8.476, 3.206, 9.587], [0.732, 2.836, 10.768], [3.12, 1.395, 12.318], [7.532, 3.424, 6.646], [4.595, 3.208, 12.467], [3.947, 5.738, 8.884], [5.308, 9.598, 5.773], [4.627, 8.132, 5.422], [0.841, 7.464, 6.525], [4.285, 0.281, 5.356], [8.4, 0.552, 12.592], [7.346, 3.428, 17.778], [-0.193, 10.399, 10.869], [10.024, 0.527, 12.301], [4.343, 5.45, 5.669], [10.327, 6.823, 9.198], [7.668, 7.047, 12.751], [3.392, 8.452, 14.893], [4.382, 6.815, 13.101], [10.04, 3.538, 9.95], [2.989, 5.848, 10.16], [5.93, 1.127, 11.57], [1.712, 0.873, 5.291], [0.003, 6.252, 12.327], [7.415, 2.964, 12.755], [3.068, 3.622, 21.448], [5.864, 8.793, 18.241], [10.043, 4.816, 12.83], [8.269, 8.868, 23.402], [5.874, 2.019, 18.145], [9.566, 3.617, 23.03], [1.654, 8.87, 21.929], [4.318, 3.618, 23.032], [5.789, 10.618, 21.64], [8.564, 10.643, 19.298], [5.7, 9.038, 15.859], [8.318, 7.117, 21.444], [0.624, 8.928, 18.14], [8.268, 1.87, 23.402], [9.566, 7.117, 23.03], [9.567, 10.616, 23.031], [6.903, 1.868, 21.926], [2.953, 7.208, 11.599], [1.88, 8.84, 19.78], [8.512, 3.704, 19.394], [2.446, 5.392, 19.74], [8.318, 10.616, 21.445], [3.02, 8.87, 23.405], [8.656, 7.04, 19.361], [9.936, 7.327, 17.672], [3.019, 5.374, 23.406], [1.653, 5.371, 21.93], [3.181, 7.213, 19.237], [1.451, 6.702, 12.997], [0.21, 5.368, 23.452], [3.019, 1.871, 23.405], [8.269, 5.369, 23.403], [0.541, 7.12, 21.641], [-0.089, 6.51, 15.145], [8.319, 3.618, 21.444], [5.462, 8.867, 23.45], [2.105, 10.499, 17.742], [5.791, 3.617, 21.641], [4.711, 10.524, 17.854], [4.317, 10.617, 23.031], [3.141, 3.532, 19.293], [7.134, 8.907, 19.787], [5.462, 1.867, 23.453], [2.434, 3.579, 13.917], [0.54, 3.618, 21.643], [0.54, 10.62, 21.642], [6.904, 5.368, 21.927], [7.138, 1.775, 19.81], [1.653, 1.869, 21.93], [1.681, 7.272, 15.466], [1.888, 3.607, 17.622], [6.903, 8.868, 21.927], [3.316, 10.613, 19.372], [7.953, 5.354, 15.899], [0.119, 3.552, 15.562], [3.068, 10.619, 21.446], [4.317, 7.117, 23.03], [5.789, 7.117, 21.64], [3.069, 7.12, 21.446], [9.652, 5.293, 19.328], [9.682, 8.846, 19.661], [0.211, 8.868, 23.454], [9.947, 10.487, 17.803], [1.875, 1.861, 19.709], [8.804, 7.125, 16.085], [7.106, 5.428, 19.705], [9.246, 7.348, 12.594], [0.211, 1.867, 23.454], [2.481, 5.407, 15.711], [5.462, 5.366, 23.452], [4.728, 3.848, 18.083], [4.402, 8.88, 19.67], [5.091, 7.678, 14.601], [0.721, 1.675, 17.833], [1.869, 3.684, 15.723], [7.255, 10.548, 17.714], [0.69, 9.165, 15.806], [0.144, 2.028, 12.085], [4.383, 1.855, 19.56], [9.628, 2.045, 19.197], [6.758, 8.036, 13.685], [7.202, 10.752, 15.559], [1.673, 8.576, 11.184], [7.389, 7.349, 17.676], [9.299, 0.924, 15.393], [5.674, 1.641, 16.165], [8.775, 4.132, 14.295], [7.408, 5.546, 13.29], [5.32, 6.292, 15.589], [5.021, 0.577, 13.949], [2.457, 1.919, 15.846], [6.268, 4.632, 11.753], [6.258, 5.345, 17.539], [4.846, 6.94, 18.189], [3.908, 0.296, 15.873]]}, "run_times": ["melt and quench of 2 cells with the learned potential PET-MAD, 64 runs (167 atoms): 3,317 to 6,830 s each on 4 vCPUs (AMD EPYC).", "r²SCAN relaxation, 128 runs (167 atoms): 148 to 882 s each on 16 vCPUs (AMD EPYC, Intel Xeon).", "HSE06 single point, 4 runs (167 atoms): 535 to 853 s each on 16 vCPUs (AMD EPYC, Intel Xeon)."]}